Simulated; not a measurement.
{"formula": "DyAl3", "space_group": "R-3m", "property": "relaxed structure and formation energy", "method": {"name": "r²SCAN", "program": "our DFT code", "known_error": "On compounds of trivalent lanthanides with 4f in the core in our tests, it missed measured volumes by 1.5% and five formation enthalpies by 0.1 eV per atom on average. Its competing phases and elements may have used any of our builds. Put on one zero, their energies agreed within 0.13 meV per atom in nine of ten, but about one magnetic run in fifty ended in another state."}, "notes": ["A learned potential took the relaxation's first steps, and DFT finished it. No distortion of lower symmetry was looked for, except any that an order of spins or orbitals brings, so the crystal may be unstable against one.", "The hull is built from a list of measured and predicted phases of these elements, in the same method. Most of those were relaxed by a learned potential and then loosely by DFT, which in a few left the potential's cell as it was.", "The states at the Fermi level are averaged over about 0.1 eV.", "A label such as Dy1 counts that element's sites, in the structure's order.", "The formation energy is relative to hcp Dy (taken without spin, though weak 5d moments would lower that metal by about 20 meV per atom in r²SCAN with 4f frozen) and fcc Al.", "The relaxed crystal is itself among the listed phases, one from the Materials Project.", "Dy is calculated as trivalent, with its 4f electrons held in the core, so their moment and levels are left out. Its PAW file is pslibrary's, regenerated with an added f projector that was set by agreement with VASP.", "Holding 4f in the core leaves false steps in formation energy from one lanthanide to the next. The energy above the hull mostly cancels these steps. A frozen 4f shell overstates the lanthanides' contraction."], "caution": "Some of these results are doubtful; see the notes after them.", "values": {"formation_energy_eV_per_atom": -0.47, "energy_above_hull_meV_per_atom": 8, "band_gap_eV": 0.0, "states_at_fermi_level_per_eV_per_atom": 0.27, "unenhanced_sommerfeld_coefficient_mJ_per_K2_per_mol_of_atoms": 0.64, "density_g_per_cm3": 5.31, "volume_Å3_per_atom": 19.05, "magnetic_order_without_4f_moments": "none", "dimensions_of_bonding": 3, "is_polar": false, "nearest_neighbours_Å": {"Al–Al": 2.71, "Dy–Al": 2.96}, "neighbours": {"Dy1": "12 Al (6 at 3.04 and 6 at 3.06 Å) [cuboctahedron]", "Dy2": "12 Al (3 at 3.00, 3 at 3.02 and 6 at 3.04 Å) [cuboctahedron]", "Dy3": "12 Al (3 at 2.96, 3 at 2.98 and 6 at 3.04 Å) [anticuboctahedron]", "Al1": "8 Al (4 at 2.89 and 4 at 3.04 Å) and 4 Dy (2 at 2.96 and 2 at 3.04 Å) [cuboctahedron]", "Al2": "6 Al (2 at 2.71, 2 at 2.89 and 2 at 2.92 Å) and 4 Dy (1 at 3.02, 2 at 3.04 and 1 at 3.06 Å)", "Al3": "8 Al at 2.92 to 3.09 Å and 4 Dy (1 at 2.98, 1 at 3.00 and 2 at 3.04 Å) [cuboctahedron]"}, "lowest_mixture_of_other_formulas": [{"formula": "DyAl4", "space_group": "Imma", "share_of_atoms": 0.625, "formation_energy_eV_per_atom": -0.37, "structure_is_by_analogy": true}, {"formula": "DyAl2", "space_group": "Fd-3m", "share_of_atoms": 0.375, "formation_energy_eV_per_atom": -0.591, "structure_is_from": "the Materials Project"}], "energy_above_that_mixture_meV_per_atom": -17}, "measured": ["Measured on DyAl3 (phase not stated): density 5.267 g/cm³ (X-ray density)."], "structure": {"cell": {"a": 6.075, "c": 35.751}, "sites": [["Dy", "3a", 0, 0, 0], ["Dy", "6c", 0, 0, 0.1309], ["Dy", "6c", 0, 0, 0.4001], ["Al", "9e", 0.5, 0, 0], ["Al", "18h", 0.1488, 0.8512, 0.7328], ["Al", "18h", 0.1635, 0.8365, 0.1998]], "relaxed_in": "r²SCAN", "before_relaxation": {"source": "a calculated one from the Materials Project", "space_group": "R-3m", "cell": {"a": 6.07, "c": 35.774}, "sites": [["Dy", "3a", 0, 0, 0], ["Dy", "6c", 0, 0, 0.1309], ["Dy", "6c", 0, 0, 0.4001], ["Al", "9e", 0.5, 0, 0], ["Al", "18h", 0.149, 0.851, 0.7328], ["Al", "18h", 0.1639, 0.8361, 0.1998]]}}, "notes_on_the_results": {"notes": ["The crystal lies 8 meV per atom above another structure of this formula, one from the Materials Project in space group P6_3/mmc. That structure has a formation energy of −0.477 eV per atom and 19.4 Å³ per atom, and is listed with 8 atoms in its primitive cell. On its own mesh of k-points, that structure's gap is zero in r²SCAN.", "No moments survive from a start with parallel spins.", "Its electrons could fill whole bands, but these overlap the next by at least 1.37 eV."]}, "run_times": {"relaxation_and_ground_state": ["The learned potential PET-OMat, first guess at the structure, which DFT may not use (20 atoms): 8 s on 4 vCPUs (Intel Xeon).", "Our DFT code, r²SCAN single point, 4 runs (20 atoms): from 8 s (100 k-points, light settings) to 23 s (256 k-points) on 4 vCPUs, summing to 61 s.", "Our DFT code, r²SCAN relaxation (20 atoms, 108 k-points, 4 steps): 17 s on 4 vCPUs (AMD EPYC).", "Our DFT code, r²SCAN single point with band energies (20 atoms, 196 k-points, bands at 80 k-points): 41 s on 4 vCPUs (AMD EPYC).", "Together these used 8.5 vCPU-minutes."]}}